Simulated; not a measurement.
{"formula": "CsEr2Cu3S5", "space_group": "Cmcm", "property": "band gap under pressure", "method": {"name": "r²SCAN, from cells of slightly less and more volume with the shape and atoms relaxed, at 0 K", "program": "our DFT code", "known_error": "In our tests of r²SCAN on nine mostly stiff crystals without moments, the gap's dE/d ln V was on average 1.0 eV from the measured one and its dE/dP 7 meV per GPa, though a soft crystal's error per GPa can be many times that; none of those tests used our PAW files with 4f in the core."}, "notes": ["With 4f held in the core, the band edges are those of the other electrons, and the real crystal may have a 4f level between them.", "The remaining notes are on the crystal's structure and ground state.", "Er is calculated as trivalent, with its 4f electrons held in the core, so their moment and levels are left out. Its PAW file is pslibrary's, regenerated with an added f projector that was set by agreement with VASP.", "r²SCAN puts Cu's and Ag's filled d levels too high, so such a compound's gap is typically 0.6 to 1.1 eV too narrow, and can close."], "caution": "Some of these results are doubtful; see the notes after them.", "structure": {"cell": {"a": 3.925, "b": 13.977, "c": 16.665}, "sites": [["Cs", "4c", 0, 0.0634, 0.25], ["Er", "8f", 0, 0.1929, 0.5921], ["Cu", "4c", 0, 0.3445, 0.25], ["Cu", "8f", 0, 0.4173, 0.5364], ["S", "4c", 0, 0.7692, 0.25], ["S", "8f", 0, 0.1695, 0.0676], ["S", "8f", 0, 0.4366, 0.1084]], "relaxed_in": "r²SCAN", "starting_structure": "a measured one from the Crystallography Open Database"}, "values": {"gap_slope_with_pressure_meV_per_GPa": -8.9, "gap_slope_with_log_volume_eV": 0.52, "least_direct_gap_slope_with_log_volume_eV": 0.52, "hydrostatic_bulk_modulus_GPa": 58.3}, "ground_state": {"method": "r²SCAN", "program": "our DFT code", "energy_above_hull_meV_per_atom": 0, "band_gap_eV": 1.75, "magnetic_order_without_4f_moments": "none"}, "notes_on_the_results": {"notes": ["With 2% less and more volume (steps of 0.02 in ln V), and the shape and atoms relaxed, the pressure changes by +1.24 and −1.09 GPa, which is a bulk modulus of 58.3 GPa. Each 1% of volume changes a by 0.29%, b by 0.30% and c by 0.41%.", "The r²SCAN gap changes by −9 meV when squeezed and by +12 meV when stretched, so dE/d ln V is 0.52 eV and dE/dP is −8.9 meV per GPa.", "The gap stays direct, so the least direct gap has nearly the same slope.", "Its elastic constants didn't settle whether the structure is mechanically stable, and these results are for it with its symmetry kept.", "A slope of under 1 eV in the volume is within the method's error, so even its sign is unsure."]}, "run_times": {"this_property": ["Our DFT code, r²SCAN relaxation in a fixed cell, 6 runs (22 atoms, 96 k-points): from 21 s (2 steps) to 48 s (6 steps) on 16 vCPUs (AMD EPYC), summing to 3.7 min.", "Our DFT code, r²SCAN single point with band energies, 3 runs (22 atoms, 24 k-points, bands at 32 k-points): 11 to 14 s each on 16 vCPUs (AMD EPYC), summing to 37 s.", "Together these used 70 vCPU-minutes."]}}